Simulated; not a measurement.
{"formula": "K2TlGaO4", "space_group": "I-4", "property": "electric field gradients and quadrupole couplings", "method": {"name": "r²SCAN", "program": "dft", "known_error": "In our tests on 74 crystals, 83 quadrupole couplings of various elements lay typically 10% from the measured ones, and within 25% four times in five, though small ones can be far off."}, "notes": ["The gradients are for atoms at rest. Vzz is the tensor's principal value of largest size. A coupling is the size of eQVzz/h, for the isotope's tabulated quadrupole moment Q (Stone, IAEA, INDC(NDS)-0833, 2021). A site's number counts its element's sites in the structure's order.", "Spin–orbit coupling is left out, which can move the gradients at and beside Tl. In our tests it moved some heavy elements' by next to nothing, and Bi's in Bi₂Se₃ by over half.", "We haven't compared a gradient at Tl with measurement, so the known error doesn't cover it.", "The remaining notes are on the crystal's structure and ground state.", "The gap in r²SCAN is typically 20 to 30% too narrow, by our tests."], "values": {"sites": {"K1": {"Vzz_1e21_V_per_m2": 3.14, "asymmetry": 0.0, "isotope": "39K", "quadrupole_coupling_size_MHz": 4.58, "highest_NQR_line_MHz": 2.29}, "K2": {"Vzz_1e21_V_per_m2": 1.86, "asymmetry": 0.0, "isotope": "39K", "quadrupole_coupling_size_MHz": 2.71, "highest_NQR_line_MHz": 1.35}, "Tl": {"Vzz_1e21_V_per_m2": 17.9, "asymmetry": 0.0}, "Ga": {"Vzz_1e21_V_per_m2": 4.76, "asymmetry": 0.0, "Vzz_axis": "along c", "isotope": "69Ga", "quadrupole_coupling_size_MHz": 19.7, "highest_NQR_line_MHz": 9.83}, "O": {"Vzz_1e21_V_per_m2": 8.98, "asymmetry": 0.55, "isotope": "17O", "quadrupole_coupling_size_MHz": 5.56, "highest_NQR_line_MHz": 1.58}}}, "structure": {"cell": {"a": 5.946, "c": 7.631}, "sites": [["K", "2a", 0, 0, 0], ["K", "2c", 0, 0.5, 0.25], ["Tl", "2b", 0, 0, 0.5], ["Ga", "2d", 0, 0.5, 0.75], ["O", "8g", 0.1582, 0.2783, 0.6313]], "relaxed_in": "r²SCAN", "starting_structure": "a calculated one from the Alexandria database"}, "ground_state": {"method": "r²SCAN", "program": "dft", "energy_above_hull_meV_per_atom": 50, "magnetic_order": "none"}, "notes_on_the_results": {"notes": ["By Löwdin's projections, Ga's p orbital along the axis of Vzz holds 0.46 electrons, and the two across it 0.45 each on average. These counts move charge from anions to cations, so they compare only between sites with like neighbours, and to about 0.03 electron. In our tests an imbalance of under 0.2 electron followed the gradient poorly."]}, "run_times": {"this_property": ["r²SCAN single point with electric field gradients (8 atoms, 7×7×7 k-mesh): 21 s on 4 vCPUs (Intel Xeon).", "r²SCAN single point (8 atoms, 7×7×7 k-mesh): 23 s on 4 vCPUs (Intel Xeon).", "Together these used 2.9 vCPU-minutes."]}}